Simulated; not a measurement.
{"material": "V₂B₃ on CdS(0001)", "family": "metallic compounds on III–V and II–VI semiconductors", "design": {"semiconductor": "CdS", "face": "(0001)", "contact": "V2B3"}, "name": "V₂B₃ on CdS(0001)", "semiconductor": "CdS", "semiconductor_face": "(0001)", "contact": "V2B3", "contact_structure": "relaxed from COD 1510956", "contact_space_group": "Cmcm", "spin": "none, so any magnetic order is left out", "terminating_element": null, "segregated_element": null, "method": "Periodic cells of alternating semiconductor and contact, each with two interfaces and its own orientation of the contact, which takes the strain. The learned potential PET-MAD chose each cell's endings and arrangement. Our DFT code then relaxed all but the semiconductor's middle in r²SCAN (PAW, 480 eV). A barrier joins r²SCAN's Fermi level to the bulk's HSE06 band edges through the electrostatic potential in that middle, with spin–orbit coupling in the valence edge. It is the named face's, and the interface energy is the mean of that face's and the opposite one's. The interface energy is against the bulk semiconductor and the strained contact, whose strain energy is the learned potential's, at the chemical potentials given, which are in the middle of any range that is left free, and against the pure element for any added atoms. That with no reservoir has each cell at the potentials that favour it least, of those that the two crystals allow. A relaxation has settled once its forces are under 0.12 eV/Å and the next step promises under 0.03 eV, or once they are under 0.35 eV/Å and two steps have gained under 0.03 eV.", "check_against_measurements": {"summary": "This method failed its comparison with measurements on such contacts. Against 47 published barriers of cleanly laid contacts on III–V crystals, nearly all pure metals and two on an antimony-covered face, it was 0.30 eV off (root mean square), and 0.19 eV too low on average. The difference between two contacts on one crystal was 0.22 eV off, which is worse than the 0.17 eV of predicting none, though the difference between two semiconductors under one metal did beat that. These compounds, the ordered alloys and interface energies are unchecked. So these values are this method's, and aren't known to be a real contact's.", "properties": {}}, "notes": ["with one cell, the barrier is that of the arrangement found, and another search could give a different one", "on this polar face the barrier is rough, as the potential's slope in the semiconductor's middle is followed in a straight line to the face", "every interface is clean and at 0 K; the search lets the outer 3 to 4 Å of each crystal mix, which for a reactive metal can take up most or all of the contact, as that may be only 11 Å thick", "the search is short and can miss the lowest arrangement, and the barriers have no image lowering or band bending", "the k-mesh is shifted to leave out the zone's centre, so states at a band's very edge aren't sampled; a negative barrier means that the Fermi level lies in the band, and its size is rough", "VASP supplied the band edges' small steps from the k-mesh to the true extrema, and the spin–orbit shift", "the search could add or remove outer atoms, so the element that meets the contact needn't be the one that usually ends this face", "the comparison with measurements above has no II–VI crystal; in a separate one, electron barriers on ZnS, ZnTe and CdTe were nearly 0.4 eV too low"], "caution": "Some of these results are doubtful; see the notes after them.", "electron_barrier_eV": 0.29, "hole_barrier_eV": 1.87, "hse06_band_gap_eV": 2.16, "interface_energy_J_per_m2": 1.67, "interface_energy_with_no_reservoir_J_per_m2": 3.56, "values_are": "means over the cells", "cells_without_a_result": 0, "barrier_standard_error_eV": 0.14, "barrier_standard_error_is": "from the 0.14 eV by which such a contact's cells usually scatter", "chemical_potentials_against_the_elements_eV": {"Cd": -0.81, "S": -0.81, "V": -1.06, "B": -0.71}, "cells": [{"contact_face": "(010)", "contact_strains_percent": [2.5, -1.8], "area_angstrom2": 90.4, "formula": "B100Cd42S51V80", "electron_barrier_eV": 0.29, "hole_barrier_eV": 1.87, "interface_energy_J_per_m2": 1.67, "rough_electron_barrier_at_the_opposite_face_eV": 0.0, "depth_of_the_deepest_atom_whose_bonding_differs_from_the_bulks_angstrom": 3.7, "k_mesh": [4, 4, 1], "largest_force_eV_per_angstrom": 0.099, "relaxation_settled": true, "thickest_mixed_layer_angstrom": 0.0, "contact_atoms": 180, "contact_atoms_over_3.6_angstrom_from_the_semiconductors": 125, "structure_from_the_learned_potential": {"lattice_angstrom": [[-8.341, 0.0, 0.0], [2.085, -10.835, 0.0], [1.88, -0.047, 42.559]], "species": ["V", "V", "V", "V", "V", "V", "V", "V", "V", "V", "B", "B", "B", "B", "B", "B", "B", "B", "B", "B", "B", "B", "B", "B", "B", "B", "B", "B", "B", "B", "V", "V", "V", "V", "V", "V", "V", "V", "V", "V", "S", "S", "S", "S", "S", "S", "S", "Cd", "Cd", "Cd", "Cd", "Cd", "Cd", "S", "S", "S", "S", "S", "S", "Cd", "Cd", "Cd", "Cd", "Cd", "Cd", "S", "S", "S", "S", "S", "S", "Cd", "Cd", "Cd", "Cd", "Cd", "Cd", "S", "S", "S", "S", "S", "S", "Cd", "Cd", "Cd", "Cd", "Cd", "Cd", "S", "S", "S", "S", "S", "S", "Cd", "Cd", "Cd", "Cd", "Cd", "Cd", "S", "S", "S", "S", "S", "S", "Cd", "Cd", "Cd", "Cd", "Cd", "Cd", "S", "S", "S", "S", "S", "S", "Cd", "Cd", "Cd", "Cd", "Cd", "Cd", "S", "S", "S", "S", "S", "S", "S", "S", "V", "V", "V", "V", "V", "V", "V", "V", "V", "V", "B", "B", "B", "B", "B", "B", "B", "B", "B", "B", "B", "B", "B", "B", "B", "B", "B", "B", "B", "B", "V", "V", "V", "V", "V", "V", "V", "V", "V", "V", "V", "V", "V", "V", "V", "V", "V", "V", "V", "V", "B", "B", "B", "B", "B", "B", "B", "B", "B", "B", "B", "B", "B", "B", "B", "B", "B", "B", "B", "B", "V", "V", "V", "V", "V", "V", "V", "V", "V", "V", "B", "B", "B", "B", "B", "B", "B", "B", "B", "B", "B", "B", "B", "B", "B", "B", "B", "B", "B", "B", "V", "V", "V", "V", "V", "V", "V", "V", "V", "V", "B", "B", "B", "B", "B", "B", "B", "B", "B", "B", "B", "B", "B", "B", "B", "B", "B", "B", "B", "B", "V", "V", "V", "V", "V", "V", "V", "V", "V", "V"], "cartesian_positions_angstrom": [[0.114, -5.737, -16.518], [-6.155, -3.556, -16.517], [-4.046, -5.721, -16.518], [-6.139, -7.894, -16.519], [-4.072, -10.065, -16.523], [-1.962, -7.898, -16.519], [-4.075, -1.403, -16.511], [0.1, -10.08, -16.51], [0.082, -1.404, -16.502], [-1.98, -3.564, -16.496], [-4.051, -7.879, -15.839], [-6.127, -5.732, -15.835], [-6.172, -1.386, -15.839], [-1.981, -10.084, -15.826], [-4.065, -3.559, -15.823], [-6.16, -10.053, -15.829], [-1.958, -5.739, -15.82], [0.125, -7.914, -15.821], [0.087, -3.555, -15.811], [-1.999, -1.416, -15.782], [-7.186, -4.645, -14.956], [-3.014, -8.979, -14.941], [-7.232, -0.279, -14.895], [-5.126, -2.461, -14.88], [-5.054, -6.77, -14.882], [-0.891, -6.851, -14.873], [-3.015, -4.656, -14.87], [1.16, -8.988, -14.868], [-3.069, -0.361, -14.857], [-0.959, -2.487, -14.804], [-7.196, -2.424, -14.174], [-5.12, -8.89, -14.17], [-0.893, -9.066, -14.155], [-2.939, -6.804, -14.155], [-5.194, -0.326, -14.152], [1.234, -6.86, -14.146], [-0.992, -0.278, -14.147], [-5.076, -4.576, -14.143], [-0.954, -4.714, -14.125], [-3.086, -2.559, -14.093], [-7.167, -4.72, -12.972], [-3.001, -9.001, -12.963], [-6.562, -1.121, -12.244], [-1.809, -5.967, -12.19], [-0.028, -10.264, -12.195], [-5.919, -7.756, -12.174], [-4.254, -3.596, -12.092], [-1.708, -3.322, -11.521], [-4.058, -0.98, -11.488], [-0.101, -7.682, -11.493], [-4.186, -6.107, -11.286], [-5.989, -10.182, -11.252], [-7.425, -3.071, -10.799], [-4.165, -0.081, -9.068], [0.01, -7.299, -8.978], [-4.108, -7.166, -8.956], [-2.08, -3.58, -8.912], [-6.204, -10.784, -8.846], [-6.294, -3.648, -8.692], [-2.07, -8.485, -8.078], [-2.086, -1.18, -8.04], [-6.203, -8.341, -8.029], [-0.088, -4.916, -8.018], [-4.098, -4.797, -8.006], [-6.191, -1.18, -8.006], [-6.256, -8.427, -5.5], [0.0, -4.816, -5.5], [-2.085, -8.427, -5.5], [-4.17, -4.816, -5.5], [-6.256, -1.204, -5.5], [-2.085, -1.204, -5.5], [-4.17, -7.223, -4.666], [-6.256, -3.612, -4.666], [0.0, -7.223, -4.666], [-2.085, -3.612, -4.666], [-2.085, -10.835, -4.666], [0.0, 0.0, -4.666], [-4.17, -7.223, -2.112], [-6.256, -3.612, -2.112], [0.0, -7.223, -2.112], [-2.085, -3.612, -2.112], [-2.085, -10.835, -2.112], [0.0, 0.0, -2.112], [-6.256, -8.427, -1.277], [0.0, -4.816, -1.277], [-2.085, -8.427, -1.277], [-4.17, -4.816, -1.277], [-6.256, -1.204, -1.277], [-2.085, -1.204, -1.277], [-6.256, -8.427, 1.277], [0.0, -4.816, 1.277], [-2.085, -8.427, 1.277], [-4.17, -4.816, 1.277], [-6.256, -1.204, 1.277], [-2.085, -1.204, 1.277], [-4.17, -7.223, 2.112], [-6.256, -3.612, 2.112], [0.0, -7.223, 2.112], [-2.085, -3.612, 2.112], [-2.085, -10.835, 2.112], [0.0, 0.0, 2.112], [-4.17, -7.223, 4.666], [-6.256, -3.612, 4.666], [0.0, -7.223, 4.666], [-2.085, -3.612, 4.666], [-2.085, -10.835, 4.666], [0.0, 0.0, 4.666], [-6.256, -8.427, 5.5], [0.0, -4.816, 5.5], [-2.085, -8.427, 5.5], [-4.17, -4.816, 5.5], [-6.256, -1.204, 5.5], [-2.085, -1.204, 5.5], [-2.041, -1.118, 8.029], [-4.132, -4.836, 8.068], [-6.231, -1.29, 8.025], [-0.058, -4.731, 8.055], [-6.333, -8.409, 8.146], [-2.032, -8.579, 8.127], [0.09, -0.029, 8.754], [-4.118, -7.295, 8.449], [-6.241, -3.674, 8.83], [-0.126, -7.122, 8.893], [-2.073, -3.524, 8.982], [-4.145, -0.294, 9.174], [-3.272, -2.466, 10.938], [-3.598, -10.503, 11.128], [-0.319, -6.015, 11.34], [-6.3, -3.552, 11.5], [-4.017, -5.832, 11.626], [-0.142, -1.427, 11.601], [-0.292, -10.053, 11.644], [-6.275, -8.038, 11.676], [-6.457, -5.724, 12.776], [-4.251, -3.572, 12.805], [-6.374, -1.394, 12.829], [-2.223, -1.474, 12.832], [-0.028, -3.682, 12.849], [-4.23, -8.028, 12.891], [-6.379, -10.132, 12.886], [-0.09, -7.887, 12.89], [-2.093, -5.816, 12.954], [-2.257, -10.104, 12.958], [-2.149, -3.639, 13.571], [-4.256, -5.794, 13.601], [-2.174, -7.957, 13.592], [-4.292, -1.431, 13.602], [-0.113, -1.473, 13.653], [-0.119, -10.114, 13.649], [-6.343, -7.94, 13.656], [-6.35, -3.598, 13.685], [-4.313, -10.117, 13.673], [-0.068, -5.757, 13.732], [-5.312, -4.706, 14.507], [-3.228, -2.537, 14.512], [-1.158, -0.372, 14.542], [-3.218, -6.88, 14.549], [-7.399, -2.532, 14.554], [0.965, -6.847, 14.565], [-5.323, -9.037, 14.574], [-1.145, -9.015, 14.57], [-5.34, -0.371, 14.567], [-1.12, -4.682, 14.579], [-3.225, -4.696, 15.216], [-5.308, -6.854, 15.229], [-1.15, -2.539, 15.231], [-5.306, -2.528, 15.238], [0.94, -9.028, 15.246], [-3.238, -0.37, 15.238], [-7.418, -0.373, 15.255], [-3.232, -9.034, 15.262], [-1.134, -6.866, 15.269], [-7.377, -4.687, 15.284], [-7.4, -2.528, 16.896], [-5.318, -9.026, 16.898], [-1.146, -0.362, 16.887], [-3.228, -2.531, 16.882], [-5.31, -4.696, 16.884], [0.948, -6.863, 16.901], [-1.144, -9.032, 16.897], [-5.317, -0.362, 16.899], [-1.141, -4.693, 16.902], [-3.228, -6.857, 16.889], [-7.395, -4.693, 17.573], [-7.402, -0.362, 17.565], [-1.144, -2.529, 17.558], [-3.227, -4.695, 17.554], [-5.31, -6.86, 17.558], [0.941, -9.031, 17.562], [-3.231, -0.364, 17.56], [-5.313, -2.529, 17.56], [-1.141, -6.862, 17.569], [-3.229, -9.03, 17.567], [-0.101, -3.609, 18.493], [-6.359, -10.115, 18.491], [-2.188, -1.447, 18.487], [-4.269, -3.612, 18.487], [-6.35, -5.778, 18.492], [-0.1, -7.947, 18.493], [-2.187, -10.115, 18.492], [-6.357, -1.447, 18.492], [-2.187, -5.778, 18.491], [-4.27, -7.944, 18.49], [-6.354, -3.612, 19.357], [-4.272, -10.113, 19.358], [-0.102, -1.445, 19.357], [-2.186, -3.611, 19.356], [-4.269, -5.778, 19.358], [-6.354, -7.946, 19.359], [-0.101, -10.116, 19.358], [-4.271, -1.447, 19.356], [-0.098, -5.779, 19.358], [-2.185, -7.946, 19.357], [-0.1, -3.611, 20.218], [-6.356, -10.114, 20.217], [-2.186, -1.446, 20.215], [-4.27, -3.612, 20.215], [-6.353, -5.778, 20.218], [-0.099, -7.947, 20.218], [-2.186, -10.114, 20.218], [-6.356, -1.446, 20.218], [-2.184, -5.778, 20.217], [-4.269, -7.945, 20.217], [-7.397, -4.695, 21.074], [-7.4, -0.363, 21.074], [-1.143, -2.529, 21.073], [-3.227, -4.695, 21.072], [-5.311, -6.862, 21.073], [0.943, -9.031, 21.073], [-3.229, -0.363, 21.072], [-5.313, -2.53, 21.073], [-1.141, -6.862, 21.072], [-3.228, -9.03, 21.072], [-1.141, -4.694, 21.932], [-1.143, -0.363, 21.932], [-3.228, -2.529, 21.932], [-5.311, -4.694, 21.932], [0.945, -6.862, 21.932], [-1.141, -9.03, 21.931], [-5.314, -0.362, 21.932], [-7.398, -2.529, 21.933], [-3.225, -6.862, 21.931], [-5.312, -9.03, 21.932], [-7.396, -4.694, 22.8], [-7.401, -0.366, 22.801], [-1.142, -2.529, 22.8], [-3.226, -4.694, 22.798], [-5.31, -6.862, 22.798], [0.944, -9.032, 22.8], [-3.228, -0.363, 22.798], [-5.315, -2.53, 22.8], [-1.139, -6.862, 22.798], [-3.227, -9.03, 22.798], [-0.1, -3.613, 23.73], [-6.357, -10.117, 23.728], [-2.187, -1.447, 23.726], [-4.271, -3.613, 23.726], [-6.352, -5.779, 23.726], [-0.097, -7.947, 23.725], [-2.186, -10.114, 23.724], [-6.359, -1.448, 23.729], [-2.181, -5.778, 23.724], [-4.268, -7.946, 23.725], [-0.094, -5.78, 24.397], [-0.105, -1.449, 24.404], [-2.184, -3.612, 24.396], [-4.266, -5.778, 24.394], [-6.351, -7.948, 24.395], [-0.101, -10.116, 24.398], [-4.276, -1.444, 24.394], [-6.357, -3.613, 24.405], [-2.18, -7.944, 24.394], [-4.273, -10.113, 24.392]]}, "structure_relaxed_in_r2scan": {"lattice_angstrom": [[-8.341, 0.0, 0.0], [2.085, -10.835, 0.0], [1.866, -0.05, 42.621]], "species": ["V", "V", "V", "V", "V", "V", "V", "V", "V", "V", "B", "B", "B", "B", "B", "B", "B", "B", "B", "B", "B", "B", "B", "B", "B", "B", "B", "B", "B", "B", "V", "V", "V", "V", "V", "V", "V", "V", "V", "V", "S", "S", "S", "S", "S", "S", "S", "Cd", "Cd", "Cd", "Cd", "Cd", "Cd", "S", "S", "S", "S", "S", "S", "Cd", "Cd", "Cd", "Cd", "Cd", "Cd", "S", "S", "S", "S", "S", "S", "Cd", "Cd", "Cd", "Cd", "Cd", "Cd", "S", "S", "S", "S", "S", "S", "Cd", "Cd", "Cd", "Cd", "Cd", "Cd", "S", "S", "S", "S", "S", "S", "Cd", "Cd", "Cd", "Cd", "Cd", "Cd", "S", "S", "S", "S", "S", "S", "Cd", "Cd", "Cd", "Cd", "Cd", "Cd", "S", "S", "S", "S", "S", "S", "Cd", "Cd", "Cd", "Cd", "Cd", "Cd", "S", "S", "S", "S", "S", "S", "S", "S", "V", "V", "V", "V", "V", "V", "V", "V", "V", "V", "B", "B", "B", "B", "B", "B", "B", "B", "B", "B", "B", "B", "B", "B", "B", "B", "B", "B", "B", "B", "V", "V", "V", "V", "V", "V", "V", "V", "V", "V", "V", "V", "V", "V", "V", "V", "V", "V", "V", "V", "B", "B", "B", "B", "B", "B", "B", "B", "B", "B", "B", "B", "B", "B", "B", "B", "B", "B", "B", "B", "V", "V", "V", "V", "V", "V", "V", "V", "V", "V", "B", "B", "B", "B", "B", "B", "B", "B", "B", "B", "B", "B", "B", "B", "B", "B", "B", "B", "B", "B", "V", "V", "V", "V", "V", "V", "V", "V", "V", "V", "B", "B", "B", "B", "B", "B", "B", "B", "B", "B", "B", "B", "B", "B", "B", "B", "B", "B", "B", "B", "V", "V", "V", "V", "V", "V", "V", "V", "V", "V"], "cartesian_positions_angstrom": [[0.124, -5.738, -16.581], [-6.145, -3.556, -16.582], [-4.032, -5.715, -16.57], [-6.127, -7.89, -16.557], [-4.06, -10.056, -16.588], [-1.946, -7.893, -16.572], [-4.062, -1.401, -16.558], [0.111, -10.073, -16.543], [0.092, -1.403, -16.557], [-1.976, -3.558, -16.543], [-4.037, -7.874, -15.9], [-6.114, -5.727, -15.895], [-6.16, -1.384, -15.897], [-1.972, -10.086, -15.886], [-4.061, -3.56, -15.871], [-6.148, -10.048, -15.878], [-1.944, -5.734, -15.858], [0.141, -7.91, -15.866], [0.092, -3.563, -15.892], [-1.985, -1.413, -15.802], [-7.178, -4.651, -15.032], [-3.0, -8.977, -15.005], [-7.207, -0.264, -14.97], [-5.125, -2.463, -14.931], [-5.03, -6.755, -14.92], [-0.873, -6.851, -14.928], [-3.004, -4.65, -14.904], [1.18, -8.984, -14.895], [-3.063, -0.37, -14.89], [-0.953, -2.5, -14.864], [-7.202, -2.461, -14.264], [-5.091, -8.892, -14.222], [-0.889, -9.077, -14.222], [-2.932, -6.813, -14.201], [-5.184, -0.301, -14.209], [1.246, -6.829, -14.197], [-0.933, -0.278, -14.145], [-5.09, -4.57, -14.201], [-0.916, -4.692, -14.181], [-3.101, -2.558, -14.134], [-7.162, -4.682, -12.98], [-2.995, -9.007, -12.999], [-6.742, -1.143, -12.36], [-1.835, -5.939, -12.222], [-0.001, -10.223, -12.234], [-5.922, -7.754, -12.216], [-4.27, -3.583, -12.112], [-1.737, -3.313, -11.494], [-4.1, -0.935, -11.587], [-0.111, -7.638, -11.513], [-4.22, -6.087, -11.298], [-6.005, -10.147, -11.223], [-7.436, -3.072, -10.784], [-4.163, -0.078, -9.087], [-0.002, -7.286, -8.961], [-4.12, -7.181, -8.949], [-2.095, -3.587, -8.848], [-6.183, -10.775, -8.809], [-6.269, -3.663, -8.66], [-2.077, -8.499, -8.092], [-2.081, -1.172, -8.058], [-6.215, -8.325, -8.03], [-0.083, -4.891, -8.027], [-4.099, -4.822, -8.004], [-6.17, -1.196, -8.016], [-6.256, -8.427, -5.5], [0.0, -4.816, -5.5], [-2.085, -8.427, -5.5], [-4.17, -4.816, -5.5], [-6.256, -1.204, -5.5], [-2.085, -1.204, -5.5], [-4.17, -7.223, -4.666], [-6.256, -3.612, -4.666], [0.0, -7.223, -4.666], [-2.085, -3.612, -4.666], [-2.085, -10.835, -4.666], [0.0, 0.0, -4.666], [-4.17, -7.223, -2.112], [-6.256, -3.612, -2.112], [0.0, -7.223, -2.112], [-2.085, -3.612, -2.112], [-2.085, -10.835, -2.112], [0.0, 0.0, -2.112], [-6.256, -8.427, -1.277], [0.0, -4.816, -1.277], [-2.085, -8.427, -1.277], [-4.17, -4.816, -1.277], [-6.256, -1.204, -1.277], [-2.085, -1.204, -1.277], [-6.256, -8.427, 1.277], [0.0, -4.816, 1.277], [-2.085, -8.427, 1.277], [-4.17, -4.816, 1.277], [-6.256, -1.204, 1.277], [-2.085, -1.204, 1.277], [-4.17, -7.223, 2.112], [-6.256, -3.612, 2.112], [0.0, -7.223, 2.112], [-2.085, -3.612, 2.112], [-2.085, -10.835, 2.112], [0.0, 0.0, 2.112], [-4.17, -7.223, 4.666], [-6.256, -3.612, 4.666], [0.0, -7.223, 4.666], [-2.085, -3.612, 4.666], [-2.085, -10.835, 4.666], [0.0, 0.0, 4.666], [-6.256, -8.427, 5.5], [0.0, -4.816, 5.5], [-2.085, -8.427, 5.5], [-4.17, -4.816, 5.5], [-6.256, -1.204, 5.5], [-2.085, -1.204, 5.5], [-2.0, -1.131, 8.006], [-4.133, -4.848, 8.047], [-6.208, -1.265, 8.001], [-0.037, -4.745, 8.036], [-6.31, -8.449, 8.127], [-2.021, -8.542, 8.105], [0.115, -0.071, 8.936], [-4.122, -7.305, 8.549], [-6.226, -3.643, 8.822], [-0.072, -7.141, 8.917], [-2.06, -3.542, 8.963], [-4.088, -0.282, 9.152], [-3.251, -2.488, 10.925], [-3.533, -10.444, 11.061], [-0.314, -5.998, 11.345], [-6.306, -3.554, 11.475], [-3.994, -5.872, 11.582], [-0.105, -1.36, 11.504], [-0.282, -10.047, 11.628], [-6.262, -8.063, 11.636], [-6.459, -5.725, 12.8], [-4.256, -3.577, 12.806], [-6.4, -1.365, 12.8], [-2.196, -1.479, 12.817], [-0.016, -3.671, 12.822], [-4.25, -7.994, 12.901], [-6.403, -10.139, 12.882], [-0.09, -7.897, 12.898], [-2.118, -5.824, 12.937], [-2.239, -10.113, 12.936], [-2.157, -3.644, 13.569], [-4.264, -5.796, 13.598], [-2.178, -7.959, 13.598], [-4.286, -1.426, 13.588], [-0.122, -1.473, 13.672], [-0.126, -10.122, 13.664], [-6.36, -7.938, 13.65], [-6.344, -3.594, 13.684], [-4.316, -10.116, 13.641], [-0.072, -5.759, 13.714], [-5.307, -4.705, 14.527], [-3.226, -2.539, 14.499], [-1.162, -0.374, 14.567], [-3.223, -6.881, 14.556], [-7.398, -2.528, 14.558], [0.958, -6.85, 14.585], [-5.328, -9.032, 14.57], [-1.146, -9.018, 14.577], [-5.344, -0.371, 14.553], [-1.121, -4.682, 14.565], [-3.222, -4.698, 15.212], [-5.31, -6.852, 15.233], [-1.145, -2.548, 15.229], [-5.309, -2.53, 15.221], [0.936, -9.035, 15.253], [-3.243, -0.382, 15.24], [-7.424, -0.371, 15.248], [-3.239, -9.037, 15.243], [-1.133, -6.865, 15.255], [-7.375, -4.685, 15.27], [-7.403, -2.529, 16.896], [-5.324, -9.031, 16.899], [-1.148, -0.365, 16.902], [-3.231, -2.533, 16.882], [-5.316, -4.696, 16.894], [0.944, -6.864, 16.912], [-1.144, -9.032, 16.903], [-5.323, -0.362, 16.896], [-1.139, -4.698, 16.899], [-3.232, -6.863, 16.891], [-7.398, -4.695, 17.57], [-7.404, -0.364, 17.566], [-1.146, -2.532, 17.56], [-3.228, -4.697, 17.551], [-5.314, -6.864, 17.556], [0.938, -9.032, 17.564], [-3.236, -0.367, 17.56], [-5.315, -2.529, 17.557], [-1.145, -6.864, 17.567], [-3.233, -9.032, 17.563], [-0.103, -3.612, 18.493], [-6.362, -10.116, 18.494], [-2.193, -1.45, 18.488], [-4.27, -3.613, 18.485], [-6.352, -5.781, 18.492], [-0.104, -7.948, 18.495], [-2.192, -10.117, 18.492], [-6.359, -1.448, 18.492], [-2.189, -5.78, 18.49], [-4.271, -7.946, 18.49], [-6.356, -3.614, 19.356], [-4.274, -10.115, 19.353], [-0.104, -1.448, 19.357], [-2.189, -3.613, 19.352], [-4.273, -5.777, 19.354], [-6.359, -7.946, 19.359], [-0.105, -10.118, 19.356], [-4.274, -1.449, 19.355], [-0.103, -5.78, 19.357], [-2.188, -7.948, 19.354], [-0.102, -3.612, 20.222], [-6.359, -10.116, 20.222], [-2.189, -1.448, 20.219], [-4.273, -3.613, 20.217], [-6.355, -5.779, 20.221], [-0.102, -7.948, 20.222], [-2.19, -10.116, 20.221], [-6.361, -1.448, 20.221], [-2.187, -5.78, 20.219], [-4.272, -7.946, 20.22], [-7.4, -4.696, 21.078], [-7.403, -0.365, 21.08], [-1.146, -2.53, 21.079], [-3.229, -4.695, 21.075], [-5.314, -6.864, 21.078], [0.94, -9.032, 21.079], [-3.232, -0.364, 21.076], [-5.317, -2.531, 21.076], [-1.144, -6.864, 21.077], [-3.231, -9.03, 21.077], [-1.144, -4.694, 21.944], [-1.148, -0.364, 21.944], [-3.23, -2.531, 21.945], [-5.316, -4.696, 21.94], [0.942, -6.864, 21.943], [-1.145, -9.03, 21.943], [-5.319, -0.362, 21.944], [-7.402, -2.53, 21.947], [-3.229, -6.862, 21.943], [-5.315, -9.033, 21.945], [-7.401, -4.697, 22.808], [-7.406, -0.365, 22.812], [-1.146, -2.53, 22.81], [-3.228, -4.693, 22.805], [-5.313, -6.865, 22.807], [0.942, -9.032, 22.809], [-3.232, -0.365, 22.806], [-5.32, -2.53, 22.806], [-1.14, -6.862, 22.806], [-3.23, -9.029, 22.806], [-0.105, -3.615, 23.742], [-6.36, -10.118, 23.744], [-2.192, -1.448, 23.738], [-4.274, -3.612, 23.732], [-6.355, -5.78, 23.733], [-0.098, -7.946, 23.736], [-2.188, -10.113, 23.73], [-6.364, -1.447, 23.741], [-2.182, -5.777, 23.732], [-4.268, -7.946, 23.738], [-0.095, -5.785, 24.407], [-0.109, -1.45, 24.414], [-2.189, -3.612, 24.404], [-4.265, -5.782, 24.396], [-6.353, -7.953, 24.401], [-0.102, -10.118, 24.4], [-4.281, -1.443, 24.4], [-6.364, -3.61, 24.399], [-2.184, -7.944, 24.396], [-4.274, -10.112, 24.398]]}}], "notes_on_the_results": {"notes": ["in cell 1 the two interfaces together are rich in the semiconductor's anions, as the search could choose among a face's endings and add atoms; a real contact with fewer to draw on could have another barrier", "the search could add or remove atoms at the chemical potentials given, as if from a reservoir, and the interface energy includes what that gained; had the two crystals been their only source, with pure elements left over, the same cells would give 3.56 J/m², or less if those elements reacted in turn", "the calculated gap is 0.2 to 0.4 eV narrower than the measured one"]}, "run_times": ["structure search with the learned potential PET-MAD (273 atoms): 1,943 s on 16 vCPUs (AMD EPYC).", "r²SCAN relaxation in our DFT code (273 atoms): 725 s on 16 vCPUs (AMD EPYC).", "r²SCAN single point in our DFT code (273 atoms): 1,960 s on 60 vCPUs (Intel Xeon)."]}